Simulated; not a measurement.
{"fragment": "NH3", "formula": "H3N", "covered_by": "F*, 8 in the cell, or 7.2 a nm²", "face": "Mo(321)", "about": "Part of a network of reactions for the thermal atomic layer deposition of Mo on itself. The slab was cut from the crystal at rev-vdW-DF2's lattice (a = 3.149 Å), and is 8.2 Å thick, with its lowest 45% of atoms held. It has narrow (110) terraces, between close-packed steps. In rev-vdW-DF2's tests of this slab with Cl, CO and an adatom, a finer k-mesh than the energies' moved an energy of adsorption by up to 0.02 eV (0.9%), a wider cell (where the site was the same) by 0.010 eV (0.5%), and more held layers by 0.007 eV (0.4%), where the percentages are of those energies' mean size.", "method": "Plane-wave PAW DFT in our DFT code. rev-vdW-DF2 made the structures and vibrations, from starts that learned potentials proposed, and r²SCAN+rVV10, optB88-vdW and RPBE are single points on those structures. optB88-vdW is close kin to rev-vdW-DF2, so their agreement shows little. RPBE has no dispersion, so it binds large fragments too weakly, to the slab and to each other. A star marks what is adsorbed. Energies are electronic, with no zero-point energy unless they say so. PET-MAD ran with D3 dispersion. The slab is Mo66, with its lowest 30 atoms held, in a cell of 1.11 nm² by 25 Å, with a dipole correction. Its k-mesh is 2×2 shifted for structures and 3×3 for energies, which are extrapolated from a Gaussian smearing of 0.2 eV. Each energy had a search for lower electronic states. rev-vdW-DF2's also tested for a magnet, and the other methods have spin only where it found one. In a bond or a structure the slab's atoms are marked (s) and the layer's (l), and z is from the slab's highest atom under the layer alone. Atoms count as bonded within 1.22 times the sum of their covalent radii plus 0.1 Å, and hollows of different stacking aren't told apart. Wavenumbers are with the slab held still, so by the reduced mass the stretch of a bond to one of its atoms is too low, by up to about half where that atom is much the lighter. The layer is held still too, so the stretch of a heavy atom's bond to one of its light atoms can be several times too low. The layer's copies are spectators, and whatever the equation names is added to them. Every structure has that same count, which stay whole on the slab but are arranged anew, and its energy is taken against the layer alone, as its own search arranged it, which needn't be the lowest way. What is added can squeeze the spectators into the rest of a small cell, which can cost more than on a wide face at this coverage. Only a metal atom that is added, bare or in a complex, may bond to spectators, and not if one of its ligands is their like. Any other bond to one counts as another species, and so as another step. Whether such a layer would form, or last at a process's temperature, isn't tested here.", "the_layer_alone_in_rev-vdW-DF2": {"copies_by_their_bonds": {"F to 2 Mo": 6, "F to 3 Mo": 2}}, "known_errors": ["Against 9 binding energies of H, O and small molecules on Ru, Rh and Ir, derived from measurements, the mean absolute error was 0.33 eV (29% of the mean size) in rev-vdW-DF2, 0.49 (43%) in r²SCAN+rVV10, 0.33 (29%) in optB88-vdW and 0.29 (25%) in RPBE. In rev-vdW-DF2, all of them were too strong. RPBE's error is mostly that of NH₃ and two alkanes, which it binds too weakly or not at all. In rev-vdW-DF2, 7 differences between them of over 0.2 eV (0.61 on average) were 25% off, and 100% had the right sign. So rev-vdW-DF2 missed our pass mark (0.2 eV and 25%, with differences under 50% off and 85% right in sign). Trends between faces are barely tested. No measured case had a halogen, a precursor or a large ligand, or was on Mo or a compound.", "That check is of clean faces. Among spectators only two values were checked, water's binding among O on Ru and CO's barrier to burning among O on Rh (with 0.44 of a layer, against the measured 0.5), and the mean absolute error was 0.18 eV (20% of the mean size) in rev-vdW-DF2, 0.33 (37%) in r²SCAN+rVV10, 0.18 (21%) in optB88-vdW and 0.27 (30%) in RPBE. These are too few for a pass.", "A lower arrangement may exist. A fragment that is no step's reactant has seldom had such a start.", "Of 161 random states and tops on covered faces, a search twice as long from another seed found one lower by over 0.1 eV for 29 (18%), by 1.12 eV at most, and only a higher one for 25. It found one for 1 of the 2 that had none.", "In 14 random cases with no spin in the narrower cells, VASP's r²SCAN+rVV10 gave the saddles' heights over their two ends within 0.008 eV of this program's on average (1.0% of their mean size), and 0.04 eV at worst."], "search": "The learned potential PET-MAD relaxed 68 starts, and then 32 changes to the lowest. Another learned potential relaxed the lowest again. DFT relaxed 5 of the proposed structures.", "reaction": "NH3(g) → NH3*", "its_energy_eV": {"covered": {"rev-vdW-DF2": -1.35, "r²SCAN+rVV10": -1.43, "optB88-vdW": -1.38, "RPBE": -0.84, "range": "0.59 eV, 47% of their mean size (0.08 eV without RPBE)", "signs": "agree"}, "clean": {"rev-vdW-DF2": -1.19, "r²SCAN+rVV10": -1.3, "optB88-vdW": -1.19, "RPBE": -0.76}}, "rise_from_the_clean_face_eV": {"rev-vdW-DF2": -0.16, "r²SCAN+rVV10": -0.14, "optB88-vdW": -0.19, "RPBE": -0.08, "range": "0.11 eV, 77% of their mean size (0.05 eV without RPBE)", "signs": "agree"}, "in_rev-vdW-DF2": {"bonded": "N to 1 Mo", "bonded_on_the_clean_face": "N to 1 Mo", "bonds_to_the_slab_Å": {"N1–Mo(s)": [2.32]}, "own_bonds_Å": {"N1–H2": 1.03, "N1–H3": 1.03, "N1–H4": 1.03}, "bader_charge_e": 0.11, "bader_charges_e": {"N1": -1.07, "H2": 0.39, "H3": 0.4, "H4": 0.4}, "work_function_eV": {"the_layer_alone": 5.6, "with_it": 4.99}, "wavenumbers_cm-1": "103 127 165 312 541 600 1202 1588 1598 3308 3410 3416", "to_the_nearest_spectators_Å": ["H4–F(l) 2.42", "H3–F(l) 2.72", "H2–F(l) 3.03"], "structure_Å": "N1 0.00 0.00 1.40; H2 -0.96 0.26 1.66; H3 0.08 -1.01 1.57; H4 0.64 0.48 2.04; Mo(s) 0.43 0.48 -0.83; F(l) 2.50 1.95 1.56; F(l) -1.25 -3.37 1.51; F(l) -3.33 -1.63 1.55"}, "run_times": ["a search for a fragment's layers with the learned potential PET-MAD (92 atoms): 2,393 s on 16 vCPUs (AMD EPYC).", "anneals by molecular dynamics, and relaxations with a learned potential, and not DFT (74 atoms): 126 s on one shared H100.", "relaxations with a learned potential, and not DFT, 2 runs (74 to 78 atoms): 2 s each on one shared H100.", "rev-vdW-DF2 relaxation of a slab in our DFT code, 9 runs (74 to 78 atoms): 73 to 327 s each on 16 vCPUs (AMD EPYC, Intel Xeon).", "rev-vdW-DF2 single point on a slab in our DFT code, with a search for lower electronic states, 3 runs (74 to 78 atoms): 34 to 458 s each on 16 vCPUs (AMD EPYC).", "a search for a fragment's poses with the learned potential PET-MAD (70 atoms): 137 s on 16 vCPUs (AMD EPYC).", "a search for a fragment's poses among spectators with the learned potential PET-MAD (78 atoms): 215 s on 16 vCPUs (AMD EPYC).", "r²SCAN+rVV10 single point on a slab in our DFT code, with a search for lower electronic states, 2 runs (74 to 78 atoms): 139 to 225 s each on 16 vCPUs (AMD EPYC).", "optB88-vdW single point on a slab in our DFT code, with a search for lower electronic states, 2 runs (74 to 78 atoms): 50 to 185 s each on 16 vCPUs (Intel Xeon).", "RPBE single point on a slab in our DFT code, with a search for lower electronic states, 2 runs (74 to 78 atoms): 53 to 101 s each on 16 vCPUs (AMD EPYC, Intel Xeon).", "rev-vdW-DF2 force constants of an adsorbate by finite differences in our DFT code (78 atoms): 459 s on 16 vCPUs (AMD EPYC)."]}